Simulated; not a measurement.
{"formula": "Tl3CuNb2Se12", "space_group": "P2_1/c", "property": "relaxed structure and ground state", "method": {"name": "r²SCAN+D4", "program": "dft", "in_general": "The crystal is relaxed with density functional theory in a plane-wave PAW code, using r²SCAN+D4, with spin. That is r²SCAN, a meta-GGA functional, with the D4 correction for dispersion forces. DFT starts from a learned potential's guess (PET-MAD or PET-OMat) where that lies near the starting structure, and from the starting structure too where the guess goes far. A few collinear magnetic orders are tried wherever a moment survives, and the relaxation keeps the starting symmetry unless such an order lowers it. All this is at 0 K, for perfectly ordered crystals, without zero-point energy, spin–orbit coupling or a Hubbard U. D4 adds an attraction between pairs of atoms, whose strength goes by their elements, their numbers of neighbours and their estimated charges, and a term for triples. For many elements the pairs' strength can change abruptly with the number of neighbours, which put steps of up to 40 meV per atom in the energies of their measured crystals as we scaled the cells. Such steps turned up with Be, Na, Mg, K, Ca, Cr, Mn, Fe, Co, Ni, Rb, Sr, Tc, Ru, Pd, In, Sn, Cs, Ba, Eu, Re, Os, Tl and Pb, though seldom with some of them. Smaller ones, of up to about 7 meV per atom, also turned up with some of the other elements, most often Mo and W.", "caveats": ["Spin–orbit coupling, which is left out, may narrow this gap. In our tests on 202 insulators with thallium, pooled over methods from PBE and r²SCAN to hybrids and G₀W₀, it took 0.15 eV off the gap in the median, and up to 1.0."]}, "notes": ["The dispersion term of r²SCAN+D4 can change abruptly with an atom's number of neighbours. As we scaled measured crystals' cells, this put steps of up to 13 meV per atom in the energies of some with Tl. We didn't check this crystal or its elements' references for such a step. One could make its cell and energy wrong."], "values": {"volume_Å3_per_atom": 27.33, "density_g_per_cm3": 6.11, "formation_energy_eV_per_atom": -0.546, "band_gap_eV": 1.23, "least_direct_gap_eV": 1.23, "magnetic_order": "none"}, "structure": {"cell": {"a": 9.691, "b": 13.44, "c": 17.143, "beta": 118.2}, "sites": [["Tl", "4e", 0.1073, 0.0919, 0.2355], ["Tl", "4e", 0.243, 0.5786, 0.995], ["Tl", "4e", 0.325, 0.1131, 0.849], ["Cu", "4e", 0.1045, 0.1896, 0.4292], ["Nb", "4e", 0.218, 0.726, 0.2199], ["Nb", "4e", 0.4058, 0.2233, 0.5847], ["Se", "4e", 0.0068, 0.6413, 0.6296], ["Se", "4e", 0.0022, 0.1124, 0.0168], ["Se", "4e", 0.0653, 0.7069, 0.7969], ["Se", "4e", 0.0845, 0.5675, 0.1576], ["Se", "4e", 0.1273, 0.2303, 0.5736], ["Se", "4e", 0.3333, 0.7203, 0.6196], ["Se", "4e", 0.3551, 0.6607, 0.3922], ["Se", "4e", 0.3661, 0.6032, 0.8228], ["Se", "4e", 0.3558, 0.1592, 0.44], ["Se", "4e", 0.3927, 0.0862, 0.0665], ["Se", "4e", 0.3881, 0.0676, 0.6692], ["Se", "4e", 0.4961, 0.6799, 0.2447]], "relaxed_in": "r²SCAN+D4", "starting_structure": "a measured one from the Crystallography Open Database", "before_relaxation": {"space_group": "P2_1/c", "cell": {"a": 9.575, "b": 13.172, "c": 16.83, "beta": 117.73}, "sites": [["Tl", "4e", 0.1076, 0.0904, 0.2336], ["Tl", "4e", 0.2391, 0.5797, 0.9969], ["Tl", "4e", 0.3253, 0.1179, 0.85], ["Cu", "4e", 0.1068, 0.1846, 0.4272], ["Nb", "4e", 0.2169, 0.7251, 0.2229], ["Nb", "4e", 0.4102, 0.222, 0.5837], ["Se", "4e", 0.0029, 0.6411, 0.6298], ["Se", "4e", 0.0041, 0.1147, 0.0177], ["Se", "4e", 0.0619, 0.7072, 0.8011], ["Se", "4e", 0.0881, 0.562, 0.1612], ["Se", "4e", 0.1307, 0.2258, 0.575], ["Se", "4e", 0.3333, 0.7203, 0.6204], ["Se", "4e", 0.3531, 0.6585, 0.3968], ["Se", "4e", 0.3597, 0.6012, 0.8231], ["Se", "4e", 0.3629, 0.1553, 0.4382], ["Se", "4e", 0.3916, 0.0844, 0.0617], ["Se", "4e", 0.3942, 0.0644, 0.6711], ["Se", "4e", 0.4973, 0.6792, 0.247]]}}, "measured": ["Measured at 175 K: a = 9.575 Å, b = 13.172 Å, c = 16.830 Å and β = 117.73° (McGuire et al., Chemistry of Materials, 2005; COD 4000525). The relaxed volume is 4.7% larger. In the measured cell, the relaxed fractional coordinates put every atom within 0.10 Å of its measured place."], "notes_on_the_results": {"notes": ["Relaxed Tl₃CuNb₂Se₁₂: space group P2_1/c, 72 atoms in the primitive cell, 27.33 Å³ per atom, 6.11 g/cm³", "Neighbours: Tl1 has 6 Se at 3.09 to 3.52 Å [1 more Se at 3.74 Å]. Tl2 has 9 Se at 3.28 to 3.80 Å [1 more Se at 4.03 Å]. Tl3 has 11 Se at 3.38 to 4.09 Å [1 more Se at 4.46 Å]. Cu has 4 Se at 2.38 to 2.51 Å and 2 Nb at 2.91 and 3.00 Å [CuSe₄ tetrahedron, angles 91 to 117°]. Nb1 and Nb2 have 7 Se at 2.45 to 2.92 Å and 1 Cu at 2.91 to 3.00 Å [distorted NbSe₇ pentagonal bipyramid]. Se1 has 2 Se at 2.50 and 2.79 Å, 1 Cu at 2.51 Å, 1 Nb at 2.60 Å and 2 Tl at 3.42 and 3.52 Å. Se2 has 2 Se at 2.40 and 2.50 Å (92° apart) and 1 Tl at 3.40 Å. Se3 has 1 Nb at 2.57 Å, 3 Se (1 at 2.79, 1 at 3.06 and 1 at 3.07 Å) and 3 Tl (1 at 3.09, 1 at 3.46 and 1 at 3.63 Å). Se4 has 1 Cu at 2.38 Å, 1 Nb at 2.46 Å (Cu–Se–Nb 76°) and 4 Tl (1 at 3.18 and 3 at 3.60 to 3.86 Å). Se5 has 1 Se at 2.40 Å, 1 Cu at 2.44 Å, 1 Nb at 2.62 Å and 2 Tl at 3.74 and 3.80 Å. Se6, Se10 and Se11 have 1 Se at 2.37 to 2.42 Å, 1 Nb at 2.56 to 2.60 Å (Se–Se–Nb 63 to 64°) and 2 Tl at 3.28 to 3.61 Å. Se7 has 2 Se at 2.42 and 3.06 Å, 2 Nb at 2.66 and 2.75 Å and 1 Tl at 3.74 Å. Se8 has 2 Se at 2.37 and 3.07 Å, 2 Nb at 2.59 and 2.84 Å and 2 Tl at 3.44 and 3.68 Å. Se9 has 1 Cu at 2.39 Å, 1 Nb at 2.45 Å (Cu–Se–Nb 74°) and 4 Tl at 3.31 to 3.67 Å. Se12 has 1 Se at 2.39 Å, 2 Nb at 2.60 and 2.92 Å and 3 Tl (1 at 3.88, 1 at 4.00 and 1 at 4.03 Å). The shortest Tl–Cu distance is 3.58 Å and Nb–Nb 3.67 Å.", "DFT ends in this structure both from the starting structure and from a learned potential's guess.", "Formation energy: −0.546 eV per atom, from hcp Tl (space group P6_3/mmc), fcc Cu (space group Fm-3m), bcc Nb (space group Im-3m) and trigonal Se (space group P3_121).", "Magnetism: no moments survive from a start with parallel spins.", "Band gap (r²SCAN+D4): 1.23 eV, direct, at Γ. The valence bands are as high at a point near k = (0.28, 0, −0.64), to within 0.01 eV. Spin–orbit coupling, which is left out, may narrow this gap. In our tests on 202 insulators with thallium, pooled over methods from PBE and r²SCAN to hybrids and G₀W₀, it took 0.15 eV off the gap in the median, and up to 1.0. Here k is in the reciprocal axes of the conventional cell."]}, "run_times": {"this_calculation": ["The learned potential PET-MAD, first guess at the structure, which DFT may not use (72 atoms): 20 s on 4 vCPUs (Intel Xeon).", "r²SCAN+D4 single point, 2 runs (72 atoms, 6 k-points, spin-polarised): 1.8 to 2.4 min each on 16 vCPUs.", "r²SCAN+D4 relaxation, 4 runs (72 atoms): from 84 s (4 k-points, 6 steps) to 4.4 min (6 k-points, 14 steps) on 16 vCPUs, summing to 10 min.", "r²SCAN+D4 single point with band energies, 4 runs (72 atoms, 6 k-points): from 54 s (bands at 14 k-points) to 6.9 min (bands at 35 k-points) on 16 vCPUs, summing to 14 min.", "Together these used 7.7 vCPU-hours."]}}